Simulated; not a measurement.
{"formula": "Cu2MnTi3(PO4)6", "space_group": "P1", "property": "band gap", "method": {"name": "HSE06, without phonons or spin–orbit coupling", "program": "dft", "known_error": "In our tests HSE06 and r²SCAN disagreed on which magnets are half-metals, as on Co₂MnSi and Co₂FeSi, and we have no test of one spin's gap against measurement."}, "notes": ["HSE06 exaggerates a metal's splitting of the spins, and can make a half-metal of one that really has no such gap, or no moments.", "The calculation keeps the crystal's symmetry, so it could miss a gap that needs orbitals or charges to order, or atoms to pair.", "The remaining notes are on the crystal's structure and ground state.", "r²SCAN binds monovalent Cu in oxides too weakly against divalent Cu and the metal, by about 0.1 eV for each Cu atom in our test against measurement. So it makes Cu₂O unstable against CuO and Cu, though the real one is stable.", "r²SCAN+U can choose the wrong magnetic order, or give one to a crystal that really has none.", "With a U, an order of the d orbitals can distort a crystal far more than it really does."], "caution": "Some of these results are doubtful; see the notes after them.", "values": {"band_gap_eV": 0.0, "gap_of_one_spin_eV": 2.78, "sizes_of_the_largest_moments_within_atomic_spheres_μB": {"Mn": 3.31, "Cu": 0.6}}, "structure": {"cell": {"a": 8.342, "b": 8.508, "c": 8.546, "alpha": 118.57, "beta": 90.96, "gamma": 119.24}, "sites": [["Cu", "1a", 0, 0, 0], ["Cu", "1a", 0.4986, 0.0021, 0.5094], ["Mn", "1a", 0.6372, 0.7132, 0.3567], ["Ti", "1a", 0.1415, 0.7153, 0.8607], ["Ti", "1a", 0.3567, 0.2879, 0.648], ["Ti", "1a", 0.8573, 0.2898, 0.1468], ["P", "1a", 0.0422, 0.7949, 0.257], ["P", "1a", 0.2525, 0.5116, 0.4658], ["P", "1a", 0.4457, 0.2093, 0.9642], ["P", "1a", 0.551, 0.7886, 0.0391], ["P", "1a", 0.7444, 0.4955, 0.5381], ["P", "1a", 0.9521, 0.2152, 0.7554], ["O", "1a", 0.0128, 0.4463, 0.8301], ["O", "1a", 0.0657, 0.8252, 0.0923], ["O", "1a", 0.089, 0.3388, 0.2754], ["O", "1a", 0.1149, 0.1928, 0.6898], ["O", "1a", 0.1869, 0.622, 0.6247], ["O", "1a", 0.238, 0.968, 0.4218], ["O", "1a", 0.2475, 0.0162, 0.9331], ["O", "1a", 0.3128, 0.3889, 0.5082], ["O", "1a", 0.3895, 0.8128, 0.9927], ["O", "1a", 0.4169, 0.6919, 0.4531], ["O", "1a", 0.4394, 0.1857, 0.7729], ["O", "1a", 0.4709, 0.4127, 0.1161], ["O", "1a", 0.5073, 0.5708, 0.8767], ["O", "1a", 0.5559, 0.8092, 0.2273], ["O", "1a", 0.5779, 0.316, 0.5526], ["O", "1a", 0.613, 0.1906, 0.0094], ["O", "1a", 0.6899, 0.6249, 0.5046], ["O", "1a", 0.7482, 0.9717, 0.0592], ["O", "1a", 0.7591, 0.0562, 0.5974], ["O", "1a", 0.805, 0.3768, 0.3777], ["O", "1a", 0.8829, 0.8212, 0.3156], ["O", "1a", 0.9057, 0.6574, 0.7303], ["O", "1a", 0.9415, 0.1835, 0.9193], ["O", "1a", 0.9947, 0.5703, 0.1947]], "relaxed_in": "r²SCAN+U (U = 1.7 eV on Mn and 1.4 eV on Ti)", "starting_structure": "a calculated one from the Materials Project"}, "ground_state": {"method": "r²SCAN+U", "program": "dft", "energy_above_hull_meV_per_atom": 39, "band_gap_eV": 0.0, "magnetic_order": "ferrimagnetic", "kind_of_order_is_decided_in_this_method": false}, "notes_on_the_results": {"notes": ["It is a half-metal in HSE06: the majority spin has a gap of 2.78 eV, with the Fermi level about 1.9 eV above the gap's lower edge.", "The moments change markedly in HSE06: one on Cu is 0.60 μB and has turned over, against 0.47 μB in r²SCAN+U.", "In r²SCAN+U it is a half-metal too.", "HSE06's run for the gap ends with other moments than the ground state's: the net moment per formula unit goes from 3.00 to 5.00 μB.", "The remaining notes are on the crystal's structure and ground state.", "The crystal's relaxation began in space group R3 with 36 atoms in the primitive cell, and didn't keep that symmetry.", "The magnetic order is undecided, since the lowest states are too close to rank with confidence.", "The ground state's Fermi level lies less than 0.1 eV above a gap of about 0.6 eV, with 1 electron between them for every 36 atoms, and less than 0.1 eV below a gap of about 0.4 eV, with 1 hole between them for every 36 atoms.", "The crystal comes out as a metal with its U, which suits insulators: a U favours moments, and an order of charges or orbitals that would open a gap can be missed."]}, "run_times": {"this_property": ["HSE06 single point with band energies, 2 runs (36 atoms, 3×3×3 k-mesh, bands at 8 k-points, spin-polarised): 2.3 to 2.4 min each on 32 vCPUs (AMD EPYC).", "PBEsol+U single point, 2 runs (36 atoms, 8 k-points, spin-polarised): 18 to 23 s each on 4 vCPUs (AMD EPYC).", "PBEsol+U search for the lowest filling of the orbitals (36 atoms, 8 k-points, spin-polarised, light settings): 59 s on 4 vCPUs (AMD EPYC).", "Together these used 2.6 vCPU-hours."]}}